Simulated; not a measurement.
{"formula": "FeCoSi", "space_group": "Pnma", "property": "dilute substitutional solute", "of": {"solute": "P"}, "method": {"name": "r²SCAN supercell, relaxed in a fixed cell and corrected for its strain", "program": "dft", "known_error": "In pure non-magnetic metals, plain r²SCAN missed 22 measured heats of solution by 0.13 eV on average and up to 0.5, 32 changes of volume by 0.6 Å³ and up to 3.8, with transition metals' the worst, and 18 bindings with a vacancy by 0.07 eV and up to 0.2, and all three heats at saturation were 0.3 to 0.7 eV too high; no compound was checked; no magnet was checked in this functional."}, "notes": ["One atom of P took the place of one of Si or Fe or Co in a ferromagnetic supercell of 72 atoms that repeats every 9.4 Å, and the atoms were relaxed in the fixed cell. Each of three unlike sites was calculated.", "The remaining notes are on the crystal's structure and ground state.", "r²SCAN puts the magnetic metals Cr, Fe and Co too low in energy beside many of their compounds, so one that has been made can seem unstable, most of all where that element is among its competing phases.", "r²SCAN can give a metal moments that are too large, or that the real one lacks, and can choose the wrong order."], "values": {"heat_of_solution_from_its_element_eV": null, "heat_of_solution_at_saturation_eV": null, "change_of_volume_Å3_per_solute_atom": null}, "structure": {"cell": {"a": 4.858, "b": 3.82, "c": 7.135}, "sites": [["Fe", "4c", 0.0308, 0.25, 0.2446], ["Co", "4c", 0.1894, 0.25, 0.5694], ["Si", "4c", 0.1999, 0.25, 0.9059]], "relaxed_in": "r²SCAN", "starting_structure": "a calculated one from the Materials Project"}, "ground_state": {"method": "r²SCAN", "program": "dft", "energy_above_hull_meV_per_atom": 128, "magnetic_order": "ferromagnetic"}, "notes_on_the_results": {"notes": ["With the P on Fe, a check fails. The crystal itself has a lower form, into which the defect lets it relax. With the atom put back, the supercell of 72 atoms relaxes to 6 meV per atom under the crystal, or 0.41 eV in all. There Co has moved furthest, by 0.45 Å, and to within 0.1 Å the space group is Pmn2_1. In a metal, so small a gain may come from the sampling of k-points. It changes the moments of atoms over 5.2 Å away by up to 1.1 μB, so the supercell has left the crystal's magnetic state. So the numbers below are only as calculated, and none counts as a value.", "Its heat of solution on Si is −0.14 eV, counted from black P (space group Cmce; measured enthalpies usually start from red P or else from white P, which lies higher), so dissolving it gives off heat. By these energies the host lies above a mixture of other phases, and so can't grow in equilibrium. The conditions that those would set stand in for its growth, and of them the one that favours the solute most is taken, with a chemical potential, counted from the element at 0 K, of −0.42 eV for Si, in equilibrium with solid FeCoSi₂ from the Materials Project and solid Fe₃Co₃Si₂ from the Materials Project. The heat would be 0.43 eV on Fe and 1.34 eV on Co, in the growth that favours each. At saturation the heat on Si is 0.59 eV, with chemical potentials, counted from the elements at 0 K, of −0.72 eV for P and −0.42 eV for Si, in equilibrium with solid FeCoSi₂ from the Materials Project, solid Fe₃Co₃Si₂ from the Materials Project, solid FeP from the Materials Project and solid Fe₄Co₅Si₃ from our own calculations. That heat depends on how stable solid Fe₄Co₅Si₃ really is, for which only a predicted structure was used. The higher the heat at saturation, the less dissolves. The host lies 128 meV per atom above its competing phases of other formulas, and is taken as level with them for the chemical potentials, which is a convention: setting them by the host and some of those phases could move a heat by many times that much.", "With the P on Si, relaxing moves the nearest atoms: 5 Co by up to 0.12 Å inwards; 5 Fe by 0.01 Å inwards on average. The P ends 0.06 Å off the site, and as nearest neighbours has 5 Co at 2.25 to 2.47 Å and 5 Fe at 2.40 to 2.59 Å. By the cell's stress and the host's bulk modulus, each atom of P would shrink the crystal by 1.3 Å³, or 12% of a mean atom's volume. The P has next to no moment. It changes the crystal's net moment by −0.82 μB.", "With the P on Co, a check fails. Of the 22 atoms over 5.1 Å away, it moves 6 by more than the 0.5 Å that is allowed. The largest such move is Co's 0.70 Å, so the supercell may be too small for it, or the crystal unstable. The crystal itself has a lower form, into which the defect lets it relax. With the atom put back, the supercell of 72 atoms relaxes to 58 meV per atom under the crystal, or 4.20 eV in all. There Co has moved furthest, by 0.71 Å, and to within 0.1 Å the space group is P-1. It changes the moments of atoms over 5.1 Å away by up to 1.3 μB, so the supercell has left the crystal's magnetic state. That bears only on a much dearer site's figure.", "No site between the atoms was calculated. Each cell was relaxed again after the P had been pushed 0.3 Å off its place, so that no symmetry could hold it. That gained no more than 0.02 eV. A lower form may still have been missed. Zero-point motion and the entropy of vibrations are left out."]}, "run_times": {"this_property": ["Choice of a supercell: 2 s on 16 vCPUs (Intel Xeon).", "r²SCAN single point, 8 runs (spin-polarised): from 98 s (12 atoms, 1,080 k-points) to 27 min (72 atoms, 180 k-points) on 16 vCPUs, summing to 1.7 h.", "r²SCAN relaxation in a fixed cell, 9 runs (72 atoms, 24 k-points, spin-polarised): from 5.3 min (7 steps) to 26 min (29 steps) on 16 vCPUs (Intel Xeon), summing to 84 min.", "Together these used 49 vCPU-hours.", "Its runs, timed or not, include those on the perfect crystal, but not any shared ones behind its elements' energies and its competing phases."]}}